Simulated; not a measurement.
{"film": "amorphous InGaZnO₄ (cooled at 270 K/ps)", "defect": "an oxygen vacancy", "method": "Plane-wave PAW DFT in VASP 6.6.1, with the potentials In_d, Ga_d_GW, Zn, O and H, at 450 eV, in a periodic amorphous cell of about 72 metal atoms, made self-consistent at the one k-point (¼, ¼, ¼). Each run begins with a rough one in PBEsol, which in a charged cell gives a BRMIX warning, as it starts from neutral atoms. Every run is a single point at a structure that r²SCAN relaxed in our DFT code, in a cell that a learned potential had quenched. A defect's structure is a minimum from a search about one site. It needn't be the lowest there, nor its charge the stable one. The cell has one defect for about 100 O, and a uniform background cancels any charge. Its O are matched to the perfect film's by the least movement, which also names any vacant site, and a distance from the defect is from the nearest of that site and its H. r²SCAN and LAK are meta-GGAs, and HSE06 is a screened hybrid. A hyperfine coupling, as ESR or ENDOR sees it, is between the cell's one unpaired electron and a nucleus, with the atoms at rest, scalar relativity and no spin–orbit coupling. It has an isotropic (Fermi contact) part and a dipolar one, and its principal values include both. The core's polarisation is included for O, and left out for the metals. The nuclear g-factors are 5.586 for ¹H, −0.758 for ¹⁷O, 1.231 for ¹¹⁵In, 1.344 for ⁶⁹Ga and 0.350 for ⁶⁷Zn, from PySCF's table. An atom's spin is that within its own sphere, so the atoms' spins add up to less than one, and H's small sphere holds only about 37% of a neutral H atom's. The spread is the share of the atoms over which the spin lies, by the participation ratio of their spins' sizes. The pattern's standard deviation is that in field of all the ESR lines together, resolved splittings included, from the couplings of all the cell's In, Ga and H, taken as those isotopes, over all directions, at a g of 2 and in a much greater field. It isn't one line's width, and where one nucleus gives most of it, ESR may see separate lines. In, Ga and Zn count as bonded to O within 2.65, 2.35 and 2.5 Å, and to H within 2.45, 2.2 and 2.25, and H to O within 1.3.", "film's_making": "The film is modelled by 8 cubic, periodic and stoichiometric cells of 168 atoms, with no surface and no hydrogen of their own. A learned potential cooled each from a melt, at 270 K/ps from 1,900 to 700 K, at no pressure. r²SCAN relaxed the cells to zero pressure, though a cube keeps a shear stress of about 1 GPa, and aged them: it put a vacancy (neutral, and +2) or a proton at each O, or a hydride beside each metal atom, relaxed, undid that and relaxed again, and kept any form that was over 0.04 eV lower with no O–O or metal–metal bond. A wider search can still find lower ones. A sputtered or ALD film isn't made so, and its structure may differ.", "known_errors": "Such a form is almost never the stable one, and many sites have none. Of about 2,100, 99% lay over the mean of the two neighbouring charges in HSE06, and a neutral H atom by 1.7 to 3.2 eV. In eight small radicals in r²SCAN, each element's largest principal values were on average within 3% of those of PySCF with all electrons. In another, whose spin lies in a p orbital of O, r²SCAN's isotropic part there was 50% too large, and HSE06's 4%. At a Zn with spin in its d shell, the core's term that is left out can exceed the isotropic coupling. In six defects' cells in r²SCAN, four k-points moved the largest isotropic coupling by at most 3%, though in three the gap closed, so a larger cell, which wasn't tried, might not hold the electron so. LAK's and HSE06's values are at r²SCAN's structure, and would differ at their own. No second code has repeated a film.", "lab_check": "Against the largest principal values at ten nuclei, of interstitial Zn in ZnSe, H in CaF₂, muonium in MgO and the radicals ZnH, GaO and InO, HSE06's median miss was 5%, with eight within 30%, which passes our bars of 15% and three quarters. r²SCAN's was 5%, and LAK's 6%. But the only Ga and In among them, in GaO and InO, were 46 and 68% too small in HSE06, 30 and 44% in r²SCAN, and 10 and 12% in LAK. We found no measured coupling of a vacancy, or in a film.", "series": "Hyperfine couplings: oxygen vacancies in amorphous InGaZnO₄ (cooled at 270 K/ps)", "cell": {"name": "cell 3, site 91", "atoms_with_no_defect": "In24 Ga24 Zn24 O96", "side_Å": 13.01, "film's_density_g/cm³": 5.75}, "charge": "+1", "metals_about_the_vacant_site_in_the_perfect_film": "Ga2Zn", "atoms_within_4_Å_of_the_defect_or_described_below,_by_their_numbers_in_this_cell,_xyz_in_Å": "the vacant site: 0.00 0.00 0.00; Ga 37: -0.78 -0.35 1.62; Ga 25: 1.87 0.62 0.10; O 83: -2.18 0.95 -0.67; Zn 70: -0.54 -1.99 -1.36; O 140: 0.19 -1.86 1.88; O 72: 2.71 -0.96 0.52; O 78: 2.17 0.98 -1.69; O 159: 1.14 -1.86 -2.07; Zn 58: -1.42 2.74 -0.46; O 103: -0.05 2.98 0.92; O 75: -0.59 0.96 2.93; In 21: -1.57 1.01 -2.74; O 131: -2.52 -0.76 2.03; Zn 57: 1.87 -2.67 0.86; O 110: -1.70 -2.95 -0.31; O 133: -0.29 2.67 -2.22; Zn 63: 1.69 -0.31 -3.06; O 117: 2.92 1.59 1.20; Ga 30: -0.99 2.73 2.48; Zn 66: -0.96 -3.53 1.44; In 17: -1.20 0.20 4.78; In 7: 4.02 3.24 0.85", "electrons": "one more than O²⁻, OH⁻, H⁻ and H₂ need", "spin's_spread": {"r²SCAN": 0.057, "LAK": 0.058, "HSE06": 0.051}, "atom_with_the_most_spin_in_its_sphere": {"r²SCAN": "Ga 25", "LAK": "Ga 25", "HSE06": "Ga 25"}, "nuclei,_which_are_any_H_and_the_atoms_with_the_most_spin_or_contact_density": [{"nucleus": "⁶⁹Ga of atom 25", "neighbours": "O at 1.80, 1.84 and 1.85 Å; nearest metal Zn at 2.88 Å", "from_the_defect_Å": 1.98, "in_the_perfect_film": "O at 1.82, 1.87, 1.87 and 1.88 Å; nearest metal Zn at 2.90 Å", "moved_from_there_Å": 0.14, "spin_in_s,_p_and_d": {"r²SCAN": "0.048 0.066 0.006", "LAK": "0.047 0.064 0.006", "HSE06": "0.048 0.068 0.008"}, "isotropic_coupling_MHz": {"r²SCAN": 910, "LAK": 913, "HSE06": 884}, "principal_values_MHz": {"r²SCAN": [865, 866, 1000], "LAK": [865, 866, 1009], "HSE06": [837, 839, 975]}}, {"nucleus": "⁶⁹Ga of atom 37", "neighbours": "O at 1.82, 1.83 and 1.86 Å; nearest metal Zn at 3.18 Å", "from_the_defect_Å": 1.84, "in_the_perfect_film": "O at 1.83, 1.84, 1.87 and 1.87 Å; nearest metal Zn at 3.01 Å", "moved_from_there_Å": 0.08, "spin_in_s,_p_and_d": {"r²SCAN": "0.043 0.061 0.007", "LAK": "0.043 0.060 0.007", "HSE06": "0.044 0.064 0.009"}, "isotropic_coupling_MHz": {"r²SCAN": 824, "LAK": 844, "HSE06": 816}, "principal_values_MHz": {"r²SCAN": [782, 783, 907], "LAK": [798, 800, 934], "HSE06": [772, 773, 903]}}, {"nucleus": "¹⁷O of atom 140", "neighbours_(and_how_many_O_each_metal_has)": "Ga at 1.82 Å (3 O), Zn at 2.07 Å (4 O), Zn at 2.12 Å (5 O), In at 2.38 Å (6 O)", "from_the_defect_Å": 2.65, "in_the_perfect_film": "Ga at 1.83 Å (4 O), Zn at 2.06 Å (4 O), Zn at 2.17 Å (5 O), In at 2.24 Å (6 O)", "moved_from_there_Å": 0.2, "spin_in_s,_p_and_d": {"r²SCAN": "0.004 0.079 0.000", "LAK": "0.005 0.082 0.000", "HSE06": "0.005 0.078 0.000"}, "isotropic_coupling_MHz": {"r²SCAN": -35.7, "LAK": -39.6, "HSE06": -34.9}, "principal_values_MHz": {"r²SCAN": [-20.1, -20.4, -66.7], "LAK": [-24.2, -24.7, -69.9], "HSE06": [-19.0, -19.4, -66.1]}}, {"nucleus": "¹⁷O of atom 78", "neighbours_(and_how_many_O_each_metal_has)": "Ga at 1.85 Å (3 O), Zn at 1.94 Å (4 O), In at 2.19 Å (6 O), Zn at 2.34 Å (4 O)", "from_the_defect_Å": 2.92, "in_the_perfect_film": "Ga at 1.87 Å (4 O), Zn at 1.94 Å (4 O), Zn at 2.19 Å (4 O), In at 2.19 Å (6 O)", "moved_from_there_Å": 0.1, "spin_in_s,_p_and_d": {"r²SCAN": "0.003 0.037 0.000", "LAK": "0.003 0.041 0.000", "HSE06": "0.003 0.035 0.000"}, "isotropic_coupling_MHz": {"r²SCAN": -24.4, "LAK": -25.6, "HSE06": -23.1}, "principal_values_MHz": {"r²SCAN": [-16.9, -17.0, -39.2], "LAK": [-17.9, -18.0, -40.9], "HSE06": [-16.0, -16.2, -37.3]}}, {"nucleus": "¹¹⁵In of atom 17", "neighbours": "O at 2.04, 2.09, 2.10, 2.18 and 2.26 Å; nearest metal In at 3.13 Å", "from_the_defect_Å": 4.93, "in_the_perfect_film": "O at 2.04, 2.09, 2.11, 2.17 and 2.25 Å; nearest metal In at 3.17 Å", "moved_from_there_Å": 0.06, "spin_in_s,_p_and_d": {"r²SCAN": "0.002 0.002 0.001", "LAK": "0.002 0.002 0.001", "HSE06": "0.002 0.002 0.001"}, "isotropic_coupling_MHz": {"r²SCAN": 75.3, "LAK": 65.0, "HSE06": 67.7}, "principal_values_MHz": {"r²SCAN": [72.7, 73.1, 80.2], "LAK": [62.2, 62.6, 70.2], "HSE06": [65.1, 65.4, 72.8]}}, {"nucleus": "¹¹⁵In of atom 7", "neighbours": "O at 2.01, 2.06, 2.14, 2.26, 2.36 and 2.51 Å; nearest metal Ga at 3.01 Å", "from_the_defect_Å": 5.23, "in_the_perfect_film": "O at 2.02, 2.08, 2.13, 2.25, 2.31 and 2.45 Å; nearest metal Ga at 2.99 Å", "moved_from_there_Å": 0.1, "spin_in_s,_p_and_d": {"r²SCAN": "0.001 0.000 0.000", "LAK": "0.001 0.001 0.000", "HSE06": "0.001 0.001 0.000"}, "isotropic_coupling_MHz": {"r²SCAN": 39.2, "LAK": 32.0, "HSE06": 35.9}, "principal_values_MHz": {"r²SCAN": [38.2, 38.5, 40.9], "LAK": [30.9, 31.2, 33.9], "HSE06": [34.9, 35.1, 37.7]}}], "ESR_pattern's_standard_deviation_mT": {"whole": {"r²SCAN": 50.3, "LAK": 50.6, "HSE06": 49.1}, "without_the_nucleus_that_adds_most": {"r²SCAN": 34.7, "LAK": 34.9, "HSE06": 34.0}}, "run_times": ["r²SCAN single point with spin, and hyperfine couplings, in VASP (167 atoms): 1,247 s on 16 vCPUs (Intel Xeon).", "LAK single point with spin, and hyperfine couplings, in VASP (167 atoms): 1,620 s on 16 vCPUs (Intel Xeon).", "HSE06 single point with spin, and hyperfine couplings, in VASP (167 atoms): 2,794 s on 32 vCPUs (AMD EPYC)."]}